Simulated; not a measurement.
{"film": "amorphous In–Ga–Zn oxide (In:Ga:Zn = 1:1:2)", "defect": "one added H", "series": "Added H atoms in amorphous In–Ga–Zn oxide (In:Ga:Zn = 1:1:2), from site to site", "method": "Plane-wave PAW DFT in our DFT code, at the one k-point (¼, ¼, ¼) and at the film's own fixed lattice. r²SCAN found the structures, with the middle of a smooth cutoff at 330 eV in the searches and then at 540 eV. HSE06, DD-PBE0 and HISS are single points at those structures, at 510 eV. DD-PBE0 has 1/ε∞ = 0.28 of exact exchange, by the film's calculated ε∞, and HISS is a double range-separated hybrid. An even number of electrons was relaxed without spin, and then tested for a lower magnetic state in r²SCAN, but in the hybrids only at saddles with a narrow gap. \"HSE06, relaxed\" is no single point, but has each structure converged again in HSE06. At each charge DFT relaxed starting structures about the site, and for a full shell that stayed there a learned potential proposed more. The lowest form at the site was taken, which needn't be the lowest in the cell. Where hops were searched, it then settled, step by step, into any lower minimum that it reaches with its electrons kept, either over less than 0.2 eV or, if that minimum is no hop away, by a way no higher than its lowest hop. Values are for the settled form unless they say otherwise. H was searched throughout one sphere, of radius 3.5 Å about an O, so its forms lie at different places. At +1 it's a hydroxyl. At −1 it was searched as H⁻ on metal, and separately as a hydroxyl beside two electrons that metals trap within 4.2 Å of the H, and a level takes the lower of those in each method unless it says otherwise. That second search mostly began by drawing two metals together as the O between them made way. It had no learned potential, hops or settling, so how fast its form arises is unknown, and charge 0 wasn't started from it. A formation energy has the Fermi level at the conduction edge, counts O from ½O₂ and H from ½H₂ at rest, and has Kumagai and Oba's correction for a charge's images. A level (q/q′) is the Fermi level at which those charges tie. Levels are counted from the same method's conduction edge in the perfect cell, with its atoms at rest, so a negative one is in the gap and a positive one in the band. That edge is at Γ, from a 2×2×2 mesh. Electrons that spread over more than a quarter of the atoms are the band's, and give no value. Atoms' shares and charges, lengths and harmonic wavenumbers are r²SCAN's. A free energy adds the ideal gas and three modes for each atom that comes or goes, and no other change in the film's vibrations or edges. To see whether the glass itself had relaxed, each full shell's form was undone, with any missing O put back in the best of up to 25 holes. A form one hop away wasn't, and may include such a gain. It's the end of one of the lowest few hops, and others may end lower. In, Ga and Zn count as bonded to O within 2.65, 2.35 and 2.5 Å, and to H within 2.45, 2.2 and 2.25. A bond to O is broken or made if it passes that by 0.15 Å on both sides. Coordinates are in Å from the O, the vacant site, the H or the middle of two H.", "film's_making": "The film is modelled by 8 cubic, periodic and stoichiometric cells of 162 atoms, with no surface and no hydrogen of their own. A learned potential cooled each from a melt, at 30 K/ps from 1,900 to 700 K, at no pressure. Most compositions were cooled more slowly, but those like this one then tend to crystallise. r²SCAN relaxed the cells to zero pressure, though a cube keeps a shear stress of about 1 GPa, and aged them: it put a vacancy (neutral, and +2) or a proton at each O, or a hydride beside each metal atom, relaxed, undid that and relaxed again, and kept any form that was over 0.04 eV lower with no O–O or metal–metal bond. A wider search can still find lower ones. A sputtered or ALD film isn't made so, and its structure may differ.", "known_errors": "At 34 sites r²SCAN's search was repeated with twice the effort and another seed. Of their 60 forms, 49 kept their energy within 0.05 eV. Seven came out lower, by up to 0.4 eV (about 30% of r²SCAN's gap), and four higher, by up to 0.75. Forms in five compositions were relaxed again in cells eight times as large, in r²SCAN at the lower cutoff and with no new search. Some bare vacancies then gave their electrons to the band, and fell by 0.4 to 1.5 eV (30% of r²SCAN's gap or more), so the small cell can hold forms that a film wouldn't. They were all three neutral ones whose filled level lay within 0.3 eV of the conduction edge, three of 13 from there to 0.7, and seven of nine at +1 within 0.6, but none of 13 deeper forms. With electrons kept at the defect, 39 levels moved by 0.05 eV (root mean square; 4% of that gap), and 81 formation energies by 0.06, but 20 others, in which more than five atoms move over 0.5 Å, by 0.18 (15%). At the same structures, 16 r²SCAN levels differed in VASP by 0.04 eV, and 40 formation energies by 0.07 (root mean squares; 3 and 5% of the gap). From each method's conduction edge, 29 levels lay on average 0.57 eV higher in r²SCAN than in the RPA with G₀W₀'s edge, and 0.40 higher in HSE06 (19 and 14% of G₀W₀'s gap). DD-PBE0's and HISS's differed from the RPA's by 2 and 5% of it (root mean squares), though their gaps are 17% wider. Those tests were made before the hydroxyl was searched at −1. With about twice the starts its energy stayed within 0.05 eV at 17 of 24 sites, fell at six, by up to 0.3 eV (about 25% of r²SCAN's gap), and rose at one, by 0.4. A site then also starts from the whole cell's other minima, which lowered about one in eight, by a median of 0.3 eV and up to 1.2. Others may be missed by as much. In cells eight times as large, 20 forms with two electrons trapped beside one H were relaxed again too. Five of the nine whose filled level lay over r²SCAN's conduction edge or within 0.3 eV of it gave them to the band, but none of 11 deeper ones. With their electrons kept, their levels moved by 0.05 eV (root mean square; 3% of r²SCAN's gap). With the hydroxyl, 13 r²SCAN levels differed in VASP by 0.02 eV (2% of the gap), and 11 lay on average 0.57 eV over the RPA's, HSE06's 0.36 over, DD-PBE0's 0.04 under and HISS's 0.06 over (19, 12, 1 and 2% of G₀W₀'s gap). The correction for images puts its whole charge at the H, which by a model of two point charges lowers its level by about 0.02 eV.", "lab_check": "We found no measured thermodynamic level or formation energy of this defect in an amorphous film, so those and their trends with composition are unchecked. r²SCAN and HSE06 make H a shallow donor in crystalline ZnO, In₂O₃ and β-Ga₂O₃, as H or muonium is observed to be, while DD-PBE0 and HISS put its (+1/−1) level 0.3 eV under β-Ga₂O₃'s conduction edge. In dense amorphous InGaZnO₄ each method makes the lowest H⁺ stabler than the lowest H⁻ up to the conduction edge, in all eight cells, and in HSE06 no neutral atom was stable at any of 58 sites, as measured carriers and muons imply. A hydroxyl beside two trapped electrons, which was searched after that check, is stabler than the cell's lowest H⁺ at the edge in one of them in DD-PBE0 and HISS, and in none in r²SCAN or HSE06. With no bar set, H⁻'s filled level there (at the 50 or so sites where it stood out from the valence band) was on average 27% shallower in HSE06 than a measured state that grows with H but may be OH's, and 3 to 6% deeper in HISS and DD-PBE0. Five of hydrogen's harmonic wavenumbers in crystalline ZnO and In₂O₃ were 5.3% from measured ones in r²SCAN (root mean square, with the stretches' anharmonicity taken out), which just misses our bar of 5%. HSE06's gap of amorphous InGaZnO₄ is 21% under measured ones, and DD-PBE0's and HISS's are 8 to 9% over.", "cell": {"atoms": "In18 Ga18 Zn36 O90", "side_Å": 12.83, "film's_density_g/cm³": 5.67}, "site": "cell 5, site 81, an O that was chosen at random, apart from its cell's others", "cell's_gap_eV": {"r²SCAN": 1.43, "HSE06": 2.56, "DD-PBE0": 3.55, "HISS": 3.47, "HSE06, relaxed": 2.6}, "calculated_static_permittivity_in_the_correction": 11.5, "charges": [{"charge": "+1", "starting_structures": "53, of which 15 went to another place or bonding", "hydrogen_is": "a hydroxyl", "hydrogen": [{"nearest_O_Å": 0.966, "next_O_Å": 2.81, "between_those_O_Å": 3.09, "nearest_O's_metals": "Zn at 2.05 Å (5 O), Zn at 2.06 Å (4 O), In at 2.37 Å (5 O)", "Bader_charge_e": 0.57}], "from_the_chosen_site_Å": 3.52, "film's_change": {"furthest_move": "O by 1.05 Å", "move_over_0.5_Å": "2 O and 1 Ga", "bonds_broken": "1 Ga–O and 1 Zn–O", "bonds_made": "1 Ga–O"}, "atoms_within_3.5_Å_xyz": "H 0.00 0.00 0.00; O 0.09 0.90 -0.34; Zn -1.62 1.41 -1.36; Zn 1.80 1.22 -1.43; In 0.35 2.21 1.62; O 0.79 0.52 2.64; Zn 0.57 -2.79 0.00; O 1.15 -2.10 -1.67; Zn 0.09 -0.94 -2.78; O -1.67 -0.16 -2.62; O 2.35 -2.03 0.88; O -1.13 -2.99 0.88; Zn 2.87 -1.41 -1.00; O 2.11 2.57 0.52; Zn 2.31 -0.77 2.38", "H's_wavenumbers_cm⁻¹": [3750, 752, 646], "formation_energy_eV": {"r²SCAN": -0.95, "HSE06": -0.74, "DD-PBE0": -0.31, "HISS": -0.33, "HSE06, relaxed": -0.72}, "of_which_the_images'_correction_in_r²SCAN_eV": 0.12, "a_lower_form_one_hop_away": {"hop": "the proton moves to another O", "barrier_in_r²SCAN_eV": 1.11, "formation_energy_eV": {"r²SCAN": -1.03, "HSE06": -0.81, "DD-PBE0": -0.36, "HISS": -0.37, "HSE06, relaxed": -0.78}}}, {"charge": "0", "searched_without": "any start from the hydroxyl beside trapped electrons, which with one electron may be a form too, and the lowest", "starting_structures": "2, of which 2 gave electrons to the conduction band", "no_form": "r²SCAN found none here, and the hybrids weren't tried."}, {"charge": "−1", "searched_as": "H⁻ on metal", "starting_structures": "45, of which 7 went to another place or bonding and 7 gave electrons to the conduction band", "hydrogen_is": "H on metal", "hydrogen": [{"nearest_O_Å": 2.412, "its_metals": "Ga at 1.72 Å (5 O), Zn at 2.18 Å (4 O), In at 2.18 Å (5 O)", "Bader_charge_e": -0.49}], "from_the_chosen_site_Å": 2.39, "film's_change": {"furthest_move": "O by 0.54 Å", "move_over_0.5_Å": "1 O and 1 Zn", "bonds_broken": "1 Zn–O", "bonds_made": "1 Zn–O"}, "atoms_within_3.5_Å_xyz": "H 0.00 0.00 0.00; Ga -1.52 0.71 0.38; Zn 0.12 -1.78 1.25; In -0.26 -0.01 -2.17; O 2.00 -1.11 0.78; O -0.92 1.92 -1.14; O -1.50 -0.72 1.78; O -2.09 -0.59 -1.25; Zn 0.94 2.49 -0.95; O 1.59 1.01 -2.12; O 1.52 2.35 0.86; O -1.24 2.01 1.99; In 2.42 0.64 1.82; O 1.12 -1.66 -2.42; In 2.76 -0.84 -1.31; O -0.27 -3.29 0.13", "H's_wavenumbers_cm⁻¹": [1376, 1024, 712], "highest_filled_Kohn–Sham_level_with_over_8%_on_H,_where_near_or_over_the_valence_edge_eV": {"r²SCAN": -1.11, "HSE06": -2.04, "DD-PBE0": -2.99, "HISS": -2.83, "HSE06, relaxed": -2.07}, "formation_energy_eV": {"r²SCAN": 1.22, "HSE06": 0.99, "DD-PBE0": 0.56, "HISS": 0.62, "HSE06, relaxed": 0.97}, "of_which_the_images'_correction_in_r²SCAN_eV": 0.11, "to_add_for_a_free_energy_eV": {"for its H, against 0.05 bar of H₂": {"100 °C": 0.31}}}, {"charge": "−1", "searched_as": "a hydroxyl beside two trapped electrons", "starting_structures": "96, of which 48 gave electrons to the conduction band, 7 went to another place or bonding and 2 trapped their charge elsewhere in the film", "hydrogen_is": "a hydroxyl", "hydrogen": [{"nearest_O_Å": 1.001, "next_O_Å": 1.67, "between_those_O_Å": 2.65, "nearest_O's_metals": "Zn at 1.90 Å (4 O), Zn at 2.03 Å (4 O), Zn at 2.19 Å (4 O)", "Bader_charge_e": 0.62}], "trapped_electrons": {"of_the_highest_filled_level": "Ga with 3 O has 26% (and gains 0.88 e), Zn with 4 O has 13% (and gains 0.19 e)", "closest_of_those_metals": "Ga–Zn at 2.49 Å, against 2.83 in the perfect film"}, "from_the_chosen_site_Å": 3.04, "film's_change": {"furthest_move": "O by 1.35 Å", "move_over_0.5_Å": "2 O and 1 Zn", "bonds_broken": "1 Ga–O and 1 Zn–O", "bonds_made": "1 Zn–O"}, "atoms_within_3.5_Å_xyz": "H 0.00 0.00 0.00; O 0.55 -0.78 0.29; O -0.57 1.37 -0.74; Zn 1.43 -0.34 1.92; Zn -0.37 -2.36 -0.59; Zn 1.01 1.51 -1.85; O 0.07 1.14 2.42; Zn 2.13 -1.19 -1.17; In -0.44 2.58 1.06; O 0.48 -1.80 -2.20; O 2.69 0.76 -1.10; Zn -0.62 -0.56 -3.18; Zn -2.24 1.77 -1.65; O -1.99 -2.67 0.39; O 1.45 3.07 0.28", "H's_wavenumbers_cm⁻¹": [2992, 1212, 958], "trapped_electrons'_Kohn–Sham_level_eV": {"r²SCAN": -0.19, "HSE06": -0.78, "DD-PBE0": -1.65, "HISS": -1.25, "HSE06, relaxed": -0.87}, "formation_energy_eV": {"r²SCAN": 1.15, "HSE06": 1.0, "DD-PBE0": 0.62, "HISS": 0.85, "HSE06, relaxed": 0.96}, "of_which_the_images'_correction_in_r²SCAN_eV": 0.09, "to_add_for_a_free_energy_eV": {"for its H, against 0.05 bar of H₂": {"100 °C": 0.44}}, "relaxed_at_+1,_in_r²SCAN_at_the_lower_cutoff": {"over_the_form_given_at_+1_eV": 0.83, "film's_furthest_atom_from_its_first_place_Å": 1.23}}], "level_(+1/−1)_from_the_conduction_edge_eV": {"r²SCAN": 1.05, "HSE06": 0.87, "DD-PBE0": 0.43, "HISS": 0.48, "HSE06, relaxed": 0.84}, "that_level_with_each_form_at_−1_eV": {"searched as H⁻ on metal": {"r²SCAN": 1.08, "HSE06": 0.87, "DD-PBE0": 0.43, "HISS": 0.48, "HSE06, relaxed": 0.84}, "searched as a hydroxyl beside two trapped electrons": {"r²SCAN": 1.05, "HSE06": 0.87, "DD-PBE0": 0.46, "HISS": 0.59, "HSE06, relaxed": 0.84}}, "that_level_with_the_lower_forms_one_hop_away_eV": {"r²SCAN": 1.09, "HSE06": 0.9, "DD-PBE0": 0.46, "HISS": 0.5, "HSE06, relaxed": 0.87}, "stable_charge_at_the_conduction_edge,_before_any_hop": {"r²SCAN": "+1", "HSE06": "+1", "DD-PBE0": "+1", "HISS": "+1", "HSE06, relaxed": "+1"}, "those_methods_agree_on_it": true, "notes": ["At charge +1, it settled outside the places or the bonding that were searched, and the values are for where it went.", "In the second form at −1, in r²SCAN, the highest filled level lies over the conduction edge or within 0.3 eV of it, so in a larger cell the band may take its electrons."], "note_on_the_runs": "A run of rough relaxations has up to four, with the time of all and the steps of the longest.", "run_times": ["rough r²SCAN relaxations of a search, in our DFT code, 33 runs (162 to 163 atoms): 47 to 486 s each on 8 vCPUs (AMD EPYC).", "relaxations with a learned potential, and not DFT, 2 runs (163 atoms): 7 to 9 s each on one shared H100.", "r²SCAN relaxation and single point, in our DFT code, 5 runs (162 to 163 atoms): 200 to 284 s each on 8 vCPUs (AMD EPYC, Intel Xeon).", "single points in HSE06, DD-PBE0, HISS, with the search for lower states, in our DFT code, 3 runs (162 to 163 atoms): 36 to 57 s each on one H200.", "HSE06 relaxation and single point, in our DFT code, 3 runs (162 to 163 atoms): 22 to 24 s each on one H200.", "r²SCAN force constants by finite differences, in our DFT code, 3 runs (163 atoms): 273 to 570 s each on 8 vCPUs (AMD EPYC, Intel Xeon).", "the molecule H₂ in each method, in our DFT code (2 atoms): 43 s on one H200.", "rough r²SCAN relaxations of a search, in our DFT code, 26 runs (162 to 163 atoms): 153 to 2,413 s each on 4 vCPUs (AMD EPYC, Intel Xeon).", "single points in HSE06, DD-PBE0, HISS, with the search for lower states, in our DFT code (163 atoms): 62 s on one H100.", "HSE06 relaxation and single point, in our DFT code (163 atoms): 23 s on one H100.", "single points in r²SCAN, HSE06, DD-PBE0, HISS, with the search for lower states, in our DFT code (162 atoms): 134 s on one H200.", "single points in HSE06, with the search for lower states, in our DFT code (162 atoms): 33 s on one H200."]}